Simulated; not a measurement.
{"formula": "TiCuGaAl", "space_group": "Pmmm", "property": "optical response and colour of a metal", "method": {"name": "r²SCAN", "program": "dft", "known_error": "In our tests on 21 metals, its reflectance near 633 nm missed the measured one by 4 percentage points in the median, but by 19 to 28 in copper, TiN and AuAl₂, and in an earlier test by 38 in VN."}, "notes": ["The spectrum is that of independent particles, without local fields or spin–orbit coupling. The free electrons' damping isn't calculated, but taken as 0.1 eV. The transitions between bands are smeared by 0.1 eV, and their lifetimes, which would smooth peaks and dips, are left out.", "A reflectance is a flat surface's at normal incidence, and the colour is that of its mirror reflection in daylight. They and ε are means over polarisations. The film is free-standing and has that mean ε, and the sunlight is AM1.5G. The sphere is far smaller than the wavelength, and a value for a range is a mean over photon energy.", "r²SCAN puts the filled d bands of Cu too high, so any transitions from them begin too low, in a true metal by some tenths of an eV.", "The lowest plasmon is taken as the first energy at which ε₁ rises through zero with an ε₂ under 2, or under 5 if that zero is sharp. The strongest peak of energy loss can lie far higher. Over 8 eV ε₁ often grazes zero, so the plasmon can be many eV wide, and another zero could have counted. Its energy hasn't been tested against measurement."], "structure": {"cell": {"a": 3.766, "b": 3.849, "c": 3.948}, "sites": [["Ti", "1a", 0, 0, 0], ["Cu", "1g", 0, 0.5, 0.5], ["Ga", "1f", 0.5, 0.5, 0], ["Al", "1d", 0.5, 0, 0.5]], "relaxed_in": "r²SCAN", "starting_structure": "a calculated one from the Alexandria database"}, "values": {"unscreened_plasma_energy_of_free_electrons_eV": 4.71, "least_unscreened_plasma_energy_over_polarisations_eV": 4.39, "polarisation_of_plasmon_and_onset": "along a", "lowest_plasmon_eV": 16.34, "interband_onset_eV": null, "reflectance_percent": {"450 nm": 46, "550 nm": 47, "633 nm": 46, "650 nm": 46}, "permittivity_at_633_nm": {"ε1": 5.7, "ε2": 17}, "interband_ε2": {"0.5 eV": 24, "0.75 eV": 23, "1 eV": 22, "1.25 eV": 19, "1.5 eV": 17, "2 eV": 17, "3 eV": 12, "5 eV": 14}, "colour_CIELAB": {"L*": 74, "a*": -2, "b*": 1, "C*": 2}, "sunlight_absorbed_by_an_opaque_piece_percent": 48, "daylight_through_a_10_nm_film_percent": 27, "width_of_hyperbolic_range_eV": 0.0, "absorption_of_a_small_sphere_in_water_um2_per_um3": {"400 to 700 nm": 14, "700 to 1350 nm": 7.0}, "mean_interband_ε2_from_800_to_2500_nm": 21}, "ground_state": {"method": "r²SCAN", "program": "dft", "energy_above_hull_meV_per_atom": 0, "magnetic_order": "none"}, "notes_on_the_results": {"notes": ["The free electrons' plasma energy is 4.71 eV (5.2 along a, 4.5 along b and 4.4 along c). The plasmon is given for light polarised along a, where the crystal conducts best. That polarisation's ε₁ first rises through zero at 1.56 eV, but with an ε₂ of 14 that is too damped to count as a plasmon. The lowest zero that is sharp, or has little loss, is the plasmon at 16.34 eV.", "Up to 8 eV, the mean ε₂ of the transitions between bands has a local peak of 17 at 4.6 eV. For light polarised along a, the ε₂ of the transitions between bands is already over 1 at 0.3 eV, the lowest energy that is looked at, so no onset is given. A clear window, in which it stays under 1 just above the plasmon, is looked for only where the plasmon lies under 5 eV.", "At 633 nm, by axis, ε is 6.3 + 13i along a, 3.2 + 22i along b and 7.7 + 16i along c. Depending on the polarisation, it reflects 41% along a, 53% along b and 44% along c, a contrast of 13 points by the unrounded values.", "The absorption of a small sphere of it in water has no strong, clear peak between 0.5 and 5 eV, but rises to 37 μm² per μm³ by 5 eV. The sphere's plasmon needs ε₁ near −3.5 and a small ε₂.", "From 4.39 eV to 4.83 eV, ε₁ is negative for one polarisation and positive for another, and that is the widest of several such stretches. But to count as hyperbolic it has to be larger in size than ε₂ in both, and no such range is 0.05 eV wide. Within that stretch it comes nearest at 4.65 eV, where ε is −2.5 + 16i along a, 2.5 + 17i along b and 2.1 + 17i along c."]}, "run_times": {"this_property": ["r²SCAN single point with independent-particle optics (4 atoms, 1,024 k-points, 49 bands, k·p interpolation between the k-points): 43 s on 4 vCPUs (AMD EPYC)."]}}